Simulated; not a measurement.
{"formula": "Co4Ga3Al", "space_group": "P4/mmm", "property": "surface energy and work function", "of": {"face": "(1 0 0)", "termination": "half a plane of Co, with Ga3Al at 1.44 Å beneath it as cut"}, "method": {"name": "r²SCAN on a slab", "program": "dft", "known_error": "In our r²SCAN tests on four faces of Fe and Ni, work functions were 0.25 to 1.0 eV too low, and Fe's mean surface energy matched measurement; other magnets' are untested."}, "notes": ["The slab was started in the crystal's magnetic order, and no other was tried at the face.", "The surface stress is rough: in our test on one face of a metal, it went from 0.8 to 1.9 N/m with the mesh and the thickness.", "The moments are sizes, for each element's outermost atoms, however deep those lie. Each is within a sphere whose radius is about 0.4 of its atom's shortest bond, so a change in that bond at the face changes the value by that alone.", "The cut leaves half of one plane on each side, and a face that ends in a whole plane can have very different values.", "The cut breaks 37.3 Co–Ga (2.46 to 2.47 Å), 24.9 Co–Co (2.79 to 2.87 Å), 12.4 Co–Al (2.47 Å), 9.3 Ga–Ga (2.87 Å) and 3.1 Al–Al (2.87 Å) bonds per nm², for the two new faces together.", "The slab is bare and stoichiometric. A learned potential (PET-OMat) chose its cut and starting positions, from which r²SCAN relaxed it. A reconstruction may have been missed, and no other thickness was tried.", "The remaining notes are on the crystal's structure and ground state.", "r²SCAN can give a metal moments that are too large, or that the real one lacks, and can choose the wrong order."], "values": {"surface_energy_J_per_m2": 2.45, "work_function_eV": 4.38, "tensile_surface_stress_averaged_over_directions_N_per_m": 1.5, "outer_atoms_move_out_from_slab_middle_A": {"Co": {"least": -0.17, "greatest": -0.05}}, "moment_within_spheres_of_topmost_atoms_μB": {"Co": 1.58}, "their_moment_within_spheres_in_the_crystal_μB": {"Co": 0.68}}, "structure": {"cell": {"a": 2.872, "c": 11.195}, "sites": [["Co", "2g", 0, 0, 0.1257], ["Co", "2g", 0, 0, 0.3747], ["Ga", "1c", 0.5, 0.5, 0], ["Ga", "2h", 0.5, 0.5, 0.2513], ["Al", "1d", 0.5, 0.5, 0.5]], "relaxed_in": "r²SCAN", "starting_structure": "a calculated one from the Alexandria database", "slab": {"atoms": 32, "thickness_A": 11.5, "surface_cell": {"a": 2.87, "b": 11.19, "gamma": 90.0}}}, "ground_state": {"method": "r²SCAN", "program": "dft", "energy_above_hull_meV_per_atom": 0, "magnetic_order": "antiferromagnetic"}, "notes_on_the_results": {"notes": ["Another cut of this face gives 2.36 J/m², as the mean of its two sides.", "Another cut of this face gives 2.33 J/m², as the mean of its two sides."]}, "run_times": {"this_property": ["The learned potential PET-OMat, first guess at the structure, which DFT may not use (8 atoms): 8 s on 4 vCPUs (AMD EPYC).", "The learned potential PET-OMat, screening and relaxations of candidate slabs, 3 runs (at most 96 atoms): from 22 s (1 face) to 3.0 min (15 faces) on 16 vCPUs (AMD EPYC), summing to 3.9 min.", "r²SCAN relaxation in a fixed cell, 5 runs (spin-polarised, cell with vacuum): from 25 s (16 atoms, 81 k-points, 4 steps) to 3.3 min (48 atoms, 36 k-points, 5 steps) on 16 vCPUs (AMD EPYC), summing to 12 min.", "r²SCAN single point, 8 runs (spin-polarised): from 31 s (8 atoms, 2,185 k-points) to 3.6 min (48 atoms, 70 k-points, cell with vacuum) on 16 vCPUs (AMD EPYC), summing to 13 min.", "Together these used 7.8 vCPU-hours.", "These runs were for 5 cuts of its faces together."]}}